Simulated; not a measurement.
{"formula": "Tl2MnHf2S6", "space_group": "C2/m", "property": "refractive index and optical absorption", "method": {"name": "r²SCAN by independent particles, moved to HSE06's gap, without excitons, local fields, phonons or spin–orbit coupling", "program": "dft", "known_error": "We have no test on magnets, and in our tests on 54 other crystals with direct gaps over 1.2 eV, it missed the refractive index measured below the gap by 3% on average."}, "notes": ["In a magnet one shift for all transitions is crude, and those within an ion's own shell, which colour many such crystals, are missing. If p, d or f levels of Tl form a band edge, spin–orbit coupling mixes them, which can brighten a weak or forbidden transition, though not one that parity forbids.", "The onsets share the error of HSE06's gap. In our tests on 44 magnetic insulators of 3d metals, HSE06 missed the measured gap, mostly an edge of absorption, by 0.7 eV on average, and was usually too wide.", "The remaining notes are on the crystal's structure and ground state.", "r²SCAN can choose the wrong magnetic order, or give one to a crystal that really has none."], "caution": "The crystal's structure or ground state is in some doubt; see the notes after the results.", "structure": {"cell": {"a": 6.412, "b": 11.126, "c": 7.886, "beta": 105.32}, "sites": [["Tl", "4g", 0, 0.1642, 0], ["Mn", "2c", 0, 0, 0.5], ["Hf", "4h", 0, 0.3332, 0.5], ["S", "4i", 0.2789, 0, 0.3141], ["S", "8j", 0.232, 0.1707, 0.6882]], "relaxed_in": "r²SCAN", "starting_structure": "a calculated one from the Alexandria database"}, "values": {"refractive_index_at_long_wavelengths": 2.67, "electronic_permittivity": 7.15, "refractive_index_at_589_nm": 2.98, "refractive_index_at_589_nm_by_polarisation": {"at 29° from a": 2.93, "at 5° from b": 3.0, "at 45° from c": 3.02}, "birefringence_at_long_wavelengths": 0.046, "birefringence_at_589_nm": 0.09, "abbe_number": null, "onset_of_direct_absorption_at_1_per_μm_eV": 2.35, "onset_above_band_gap_eV": 0.29, "onset_of_direct_absorption_at_10_per_μm_eV": 2.74, "direct_absorption_at_589_nm_per_μm": 0, "efficiency_of_an_ideal_solar_cell_0.5_μm_thick_by_direct_absorption_percent": 13.7}, "ground_state": {"method": "r²SCAN", "program": "dft", "energy_above_hull_meV_per_atom": 0, "magnetic_order": "antiferromagnetic"}, "notes_on_the_results": {"notes": ["Every transition is moved up by 0.66 eV, which makes the least direct gap 2.21 eV, as in HSE06. The band gap in HSE06 is 2.06 eV, and without phonons nothing is absorbed between the two.", "The transition across r²SCAN's least direct gap is forbidden or nearly so: its Kane energy 2|p|²/m is under 0.01 eV. The first transition at that point whose mean Kane energy is 1 eV or more lies 0.99 eV higher.", "The polarisations' onsets lie close together: their spread, from where one reaches 1 per μm to where all do, is 0.07 eV.", "Up to 9 eV, the mean ε₂, smoothed by 0.1 eV, has peaks of 9.5 at 4.1 eV and 9.5 at 6.1 eV.", "The mean index rises by 0.3474 from 656 to 486 nm, for an Abbe number of 5.7, which doesn't count, since the crystal absorbs at or near those wavelengths.", "Sunlight (AM1.5G) offers 13.3 mA/cm² above the band gap of 2.06 eV, of which a film 500 nm thick on a mirror, with no reflection at its front, absorbs 8.5 by direct transitions. With only the radiative loss of a perfect absorber with that gap, a film's efficiency would be 13.7%.", "The remaining notes are on the crystal's structure and ground state.", "Without a U, the gap in r²SCAN of a compound with moments on an open d shell can be several times too narrow."]}, "run_times": {"this_property": ["HSE06 single point with band energies (22 atoms, 18 k-points, bands at 12 k-points, spin-polarised): 64 s on 32 vCPUs (AMD EPYC).", "r²SCAN single point with independent-particle optics (22 atoms, 90 k-points, 258 bands, k·p interpolation between the k-points, spin-polarised): 3.6 min on 16 vCPUs (AMD EPYC).", "r²SCAN single point with independent-particle optics (22 atoms, 90 k-points, 1 k-point for the optics, 68 empty bands, spin-polarised): 68 s on 16 vCPUs (AMD EPYC).", "Together these used 1.8 vCPU-hours."]}}